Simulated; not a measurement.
{"formula": "SbO(AsO4)", "space_group": "C2/c", "property": "Seebeck coefficient against doping and temperature", "of": {"carriers": "electrons"}, "method": {"name": "Boltzmann equation at a constant relaxation time, on HSE06's bands with spin–orbit coupling, as our own script fitted them to its levels and r²SCAN's", "program": "The DFT code and BoltzTraP2 26.3.1", "known_error": "In our only tests with gaps over 1 eV in r²SCAN, on three oxides and TiCoSb, whose gaps reach 2.2 eV, it fell short of all 14 measured coefficients, typically by a third."}, "notes": ["BoltzTraP2 interpolated the bands from 152 k-points that symmetry leaves distinct, and misses further points near the edges by about 1 meV.", "Each mass is that of one parabolic band with as many electrons and the same conductivity or Seebeck coefficient.", "The values without an axis are for grains of all orientations side by side. In so low a symmetry the axes are the conductivity's principal ones, which are found anew at each doping and temperature.", "While one sign of carrier conducts, the coefficient depends on how the relaxation time changes with energy, and not on its length. The second set of values has scattering in proportion to the density of states, which in doped crystals missed measurements by more, nearly always falling short, and sometimes had the wrong sign.", "The highest power factor is sought among the dopings of 10¹⁷ to 10²¹ per cm³ that give the coefficient the carriers' own sign, and leave the Fermi level within 0.5 eV of the gap.", "Doping only moves the Fermi level in the static crystal's bands, which is crude at 10²¹ per cm³. Phonon drag and polarons are left out, and whether the crystal can be so doped or so heated isn't calculated.", "The remaining notes are on the crystal's structure and ground state.", "The gap in r²SCAN is typically 20 to 30% too narrow, by our tests."], "caution": "Some of these results are doubtful; see the notes after them.", "structure": {"cell": {"a": 6.75, "b": 8.569, "c": 7.14, "beta": 114.5}, "sites": [["Sb", "4a", 0, 0, 0], ["As", "4e", 0, 0.3209, 0.25], ["O", "4e", 0, 0.9178, 0.25], ["O", "8f", 0.1112, 0.2089, 0.1239], ["O", "8f", 0.1908, 0.4342, 0.4252]], "relaxed_in": "r²SCAN", "starting_structure": "a calculated one from the Open Quantum Materials Database"}, "values": {"net_doping_per_cm3": [1e+18, 1e+19, 1e+20, 1e+21], "seebeck_coefficient_microvolt_per_K": {"300 K": [-384, -196, -60, null], "600 K": [-475, -280, -111, null], "900 K": [-529, -332, -152, null]}, "seebeck_coefficient_with_scattering_by_density_of_states_microvolt_per_K": {"300 K": [-334, -153, -37, null], "600 K": [-425, -233, -75, null], "900 K": [-477, -282, -108, null]}, "seebeck_coefficient_by_axis_microvolt_per_K": {"best conducting": {"300 K": [-384, -195, -60, null], "600 K": [-475, -280, -112, null], "900 K": [-529, -333, -152, null]}, "second": {"300 K": [-384, -195, -60, null], "600 K": [-475, -280, -111, null], "900 K": [-528, -332, -151, null]}, "third": {"300 K": [-384, -196, -60, null], "600 K": [-475, -280, -111, null], "900 K": [-529, -332, -152, null]}}, "conductivity_over_relaxation_time_1e18_per_ohm_m_s": {"300 K": [0.065, 0.64, 6.1, null], "600 K": [0.062, 0.62, 5.9, null], "900 K": [0.06, 0.6, 5.8, null]}, "conductivity_over_relaxation_time_by_axis_1e18_per_ohm_m_s": {"best conducting": {"300 K": [0.07, 0.69, 6.6, null], "600 K": [0.068, 0.67, 6.4, null], "900 K": [0.065, 0.65, 6.3, null]}, "second": {"300 K": [0.065, 0.64, 6.1, null], "600 K": [0.063, 0.62, 6.0, null], "900 K": [0.061, 0.6, 5.8, null]}, "third": {"300 K": [0.059, 0.58, 5.5, null], "600 K": [0.057, 0.57, 5.4, null], "900 K": [0.055, 0.55, 5.3, null]}}, "fermi_level_above_the_conduction_band_bottom_eV": {"300 K": [-0.05, 0.02, 0.17, null], "600 K": [-0.15, -0.03, 0.16, null], "900 K": [-0.28, -0.1, 0.14, null]}, "conductivity_mass_in_electron_masses": {"300 K": [0.44, 0.44, 0.47, null], "600 K": [0.45, 0.45, 0.47, null], "900 K": [0.47, 0.47, 0.49, null]}, "seebeck_mass_in_electron_masses": {"300 K": [0.43, 0.43, 0.44, null], "600 K": [0.43, 0.43, 0.44, null], "900 K": [0.44, 0.44, 0.45, null]}, "highest_power_factor_over_relaxation_time_1e10_W_per_m_K2_s": {"300 K": 2.7, "600 K": 7.5, "900 K": 13}, "doping_at_that_power_factor_per_cm3": {"300 K": 3e+19, "600 K": 7e+19, "900 K": 1e+20}, "seebeck_coefficient_at_that_power_factor_microvolt_per_K": {"300 K": -130, "600 K": -135, "900 K": -136}, "gap_of_these_bands_eV": 4.0}, "ground_state": {"method": "r²SCAN", "program": "dft", "energy_above_hull_meV_per_atom": 9, "magnetic_order": "none"}, "notes_on_the_results": {"notes": ["The bands are r²SCAN's, corrected by a fit to HSE06's own levels at 40 k-points. Near the edges the fit misses a point that is left out of it by about 6 meV, on average.", "The bands have a gap of 4.00 eV, against a gap of 2.87 eV in r²SCAN with spin–orbit coupling.", "Within 0.3 eV of their bottom, the conduction bands have minima at Γ (one valley).", "A null Seebeck coefficient at one doping is where the Fermi level would lie over 0.5 eV beyond the gap, which wasn't calculated.", "The remaining notes are on the crystal's structure and ground state.", "The crystal lies 9 meV per atom above another structure of this formula, one from the Materials Project in space group P2_12_12_1."]}, "run_times": {"this_property": ["r²SCAN+SOC single point with band energies, 4 runs (14 atoms, 48 k-points): from 11 s (bands at 10 k-points) to 28 s (bands at 72 k-points) on 16 vCPUs, summing to 81 s.", "Gaussian-process model of a hybrid's correction to the bands, 3 runs: 1 to 3 s each on 4 vCPUs, summing to 6 s.", "HSE06+SOC single point with band energies, 2 runs (14 atoms, 3×3×3 k-mesh, light settings): 2.0 min (bands at 12 k-points) and 2.1 min (bands at 18 k-points) on 16 vCPUs (Intel Xeon).", "BoltzTraP2, band interpolation and Boltzmann transport (14 atoms, 11 bands, 152 irreducible k-points): 7 s on 4 vCPUs (AMD EPYC).", "BoltzTraP2, band interpolation and search for valleys (14 atoms, 11 bands, 152 irreducible k-points): 3 s on 4 vCPUs (AMD EPYC).", "Together these used 89 vCPU-minutes."]}}